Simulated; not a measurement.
{"series": "Ions by the loss of C2H4 from MCl5(C2H4), in the gas", "what_changes": "the central atom, M", "about": "These values are gathered from the members' own records, and the series may have further members that aren't given here. A pair of members is compared in the methods that have both. The methods disagree on it if two put it in opposite orders, each by more than any stated margin, and it's otherwise too close to tell if one is within that margin. Signs are counted likewise. A percentage is null where the mean size is within the margin. Agreement between methods doesn't show that they're right.", "quantities": [{"quantity": "the threshold at 0 K of dissociative ionisation, in eV", "methods_and_checks": ["A threshold is the least energy that an electron has to bring for the parts at rest, with no barrier or resonance calculated, and a negative one means that the step gives out energy. Single points in PySCF, in a triple-zeta basis with diffuse functions (quadruple zeta for CCSD(T)), on ωB97X-D3(BJ) structures, with a shared spin–orbit shift and, unless the value is vertical, zero-point energy. A member may never have been made. Each ion has the lowest form that any start reached. Other isomers weren't searched for, and may lie lower. The check that follows covers only the members that are marked as within it. On 16 measured thresholds of dissociative ionisation (of halomethanes, three hydrides and three carbonyls), ωB97M-V is off by a mean of 0.25 eV (2.1%), which passes the limit of 3% that was set beforehand, as do its trends."], "members": [{"member": "e⁻ + NbCl5(C2H4) → NbCl5⁺ + C2H4 + 2 e⁻", "ωB97M-V": 10.45, "PBE0-D3(BJ)": 10.3, "r²SCAN-D4": 10.23, "B2GP-PLYP-D3(BJ)": 10.45}, {"member": "e⁻ + TaCl5(C2H4) → TaCl5⁺ + C2H4 + 2 e⁻", "ωB97M-V": 10.61, "PBE0-D3(BJ)": 10.43, "r²SCAN-D4": 10.34, "B2GP-PLYP-D3(BJ)": 10.6}, {"member": "e⁻ + WCl5(C2H4) → WCl5⁺ + C2H4 + 2 e⁻", "ωB97M-V": 9.15, "PBE0-D3(BJ)": 8.91, "r²SCAN-D4": 8.67, "B2GP-PLYP-D3(BJ)": 8.81}], "agreement": {"margin": 0.05, "all methods": {"on_each_member's_sign": {"agree": 3, "disagree": 0}, "on_each_pair's_order": {"agree": 3, "disagree": 0}}, "PBE0-D3(BJ) against ωB97M-V": {"on_each_member's_sign": {"agree": 3, "disagree": 0}, "on_each_pair's_order": {"agree": 3, "disagree": 0}, "mean_difference": -0.19, "mean_absolute_difference_as_percent_of_the_mean_size": 1.9, "mean_absolute_difference_in_changes_between_members_as_percent_of_their_mean_size": 6.2}, "r²SCAN-D4 against ωB97M-V": {"on_each_member's_sign": {"agree": 3, "disagree": 0}, "on_each_pair's_order": {"agree": 3, "disagree": 0}, "mean_difference": -0.323, "mean_absolute_difference_as_percent_of_the_mean_size": 3.2, "mean_absolute_difference_in_changes_between_members_as_percent_of_their_mean_size": 17.8}, "B2GP-PLYP-D3(BJ) against ωB97M-V": {"on_each_member's_sign": {"agree": 3, "disagree": 0}, "on_each_pair's_order": {"agree": 3, "disagree": 0}, "mean_difference": -0.117, "mean_absolute_difference_as_percent_of_the_mean_size": 1.2, "mean_absolute_difference_in_changes_between_members_as_percent_of_their_mean_size": 23.3}}}, {"quantity": "the threshold at 0 K of dissociative attachment, with the electron on what remains, in eV", "methods_and_checks": ["A threshold is the least energy that an electron has to bring for the parts at rest, with no barrier or resonance calculated, and a negative one means that the step gives out energy. Single points in PySCF, in a triple-zeta basis with diffuse functions (quadruple zeta for CCSD(T)), on ωB97X-D3(BJ) structures, with a shared spin–orbit shift and, unless the value is vertical, zero-point energy. A member may never have been made. Each ion has the lowest form that any start reached. Other isomers weren't searched for, and may lie lower. Thresholds of attachment aren't checked against measurements."], "members": [{"member": "e⁻ + NbCl5(C2H4) → NbCl5⁻ + C2H4", "ωB97M-V": -3.16, "PBE0-D3(BJ)": -2.9, "r²SCAN-D4": -2.73, "B2GP-PLYP-D3(BJ)": -2.77}, {"member": "e⁻ + TaCl5(C2H4) → TaCl5⁻ + C2H4", "ωB97M-V": -2.42, "PBE0-D3(BJ)": -2.19, "r²SCAN-D4": -2.08, "B2GP-PLYP-D3(BJ)": -2.11}, {"member": "e⁻ + WCl5(C2H4) → WCl5⁻ + C2H4", "note": "ωB97M-V lies 0.31 eV outside the other functionals' range for this value, so the main value is unsure. In smaller compounds of transition metals where it did so, CCSD(T) usually lay towards the others.", "ωB97M-V": -3.24, "PBE0-D3(BJ)": -2.94, "r²SCAN-D4": -2.78, "B2GP-PLYP-D3(BJ)": -2.87}], "agreement": {"margin": 0.05, "all methods": {"on_each_member's_sign": {"agree": 3, "disagree": 0}, "on_each_pair's_order": {"agree": 2, "disagree": 0, "too_close_to_tell": 1}}, "PBE0-D3(BJ) against ωB97M-V": {"on_each_member's_sign": {"agree": 3, "disagree": 0}, "on_each_pair's_order": {"agree": 2, "disagree": 0, "too_close_to_tell": 1}, "mean_difference": 0.263, "mean_absolute_difference_as_percent_of_the_mean_size": 9.0, "mean_absolute_difference_in_changes_between_members_as_percent_of_their_mean_size": 8.5}, "r²SCAN-D4 against ωB97M-V": {"on_each_member's_sign": {"agree": 3, "disagree": 0}, "on_each_pair's_order": {"agree": 2, "disagree": 0, "too_close_to_tell": 1}, "mean_difference": 0.41, "mean_absolute_difference_as_percent_of_the_mean_size": 13.9, "mean_absolute_difference_in_changes_between_members_as_percent_of_their_mean_size": 14.6}, "B2GP-PLYP-D3(BJ) against ωB97M-V": {"on_each_member's_sign": {"agree": 3, "disagree": 0}, "on_each_pair's_order": {"agree": 3, "disagree": 0}, "mean_difference": 0.357, "mean_absolute_difference_as_percent_of_the_mean_size": 12.1, "mean_absolute_difference_in_changes_between_members_as_percent_of_their_mean_size": 9.8}}}]}